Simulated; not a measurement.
{"material": "amorphous SiO₂/largely crystalline HfO₂ with an oxide layer of 50% Al and 50% Mg, at 3.6×10¹⁴ cations/cm²", "family": "thinner and thicker dipole layers between amorphous silica and largely crystalline hafnia", "design": {"dopant": "Mg", "codopant": "Al", "share": 50, "cations": 4}, "added_cations_1e14_per_cm2": {"Al": 1.81, "Mg": 1.81}, "method": "Learned potentials made this structure. NEP89 quenched the two films, and PET-MAD relaxed them, and then, with every mass set to 25 u, melted the middle of the stack at 5000 K, held it at 3200 K for 4.5 ps, cooled it to 1400 K in 9 ps and then to 100 K, and relaxed it. r²SCAN at 500 eV (PAW, Γ point, dipole correction) then relaxed it for up to 12 steps, towards 0.12 eV/Å. Atoms tagged 0 stayed where the potentials put them, and those tagged 2 moved as one body. The undoped stacks' and crystalline oxides' values were calculated beforehand in the DFT code, with the same PAW files. A threshold shift is the vacuum step of a blank, which is the same stack with a layer of HfO₂, less this stack's. The blank's layer has as many cations as this one. What HSE06 adds to the blank is taken from a blank with eight. No cell was tested for whether bonds still join the silica to the hafnia.", "check_against_measurements": "At this dose the method failed its check. With La, Al and Y, mean shifts from the blank were 0.165 V off, where predicting no shift gives 0.166, though the three came out in the measured order. From the stack with no layer, which wasn't the check's zero, they were 0.05 V off. The measured values were interpolated or scaled from other doses, and the other elements and quantities are unchecked at this one. Measured with Al alone, in other stacks: +40 mV for each 10¹⁴/cm² (Suarez-Segovia et al., IEEE Electron Device Letters), and +0.12 V for 0.56 nm of its oxide (Zheng et al., IEEE Transactions on Electron Devices, 2022). Measured with Mg alone, in other stacks: −0.2 V (Ritzenthaler et al., ICICDT 2015) and −0.5 V (Sato et al., VLSI Symposium 2008), both at unknown doses.", "limits": "There is no silicon channel, gate metal or fixed charge, and the layer was put at the interface by hand. The potentials have no explicit long-range electrostatics. PET-MAD's energies favour large dipoles more than r²SCAN's do, so it probably exaggerates differences between layers. The slab's free faces can set its gap. The melt's height is fixed by an assumed volume for each oxide, which the added thickness mostly repeats.", "note": "This is one small glass. Its step scatters from glass to glass by 0.6 to 1.2 V, depending on the layer, so only the mean of many is a prediction. A state's shares are as the DFT code divides it among the atoms, and another division would give other shares.", "zero_of_the_shifts": "The blank only adds HfO₂ to HfO₂, which should shift nothing, yet its vacuum step lies 0.21 ± 0.05 V from that of the stack with no layer, for an unknown cause. So the zero of these shifts is unsure by about that much, and those from the blank were mostly more negative than the measured ones. This layer's mean shift is negative from the blank and positive from the stack with no layer, so the calculation doesn't show which way it moves a threshold.", "threshold_shift_of_all_cells_V": {"mean": -0.054, "standard_error": 0.075, "cells": 126, "mean_from_the_stack_with_no_layer": 0.156}, "r2SCAN": {"vacuum_step_hafnia_less_silica_eV": -1.71, "slab_gap_eV": 4.27, "highest_filled_state_shares": {"O": 0.95, "Si": 0.03, "Hf": 0.01, "Al": 0.0, "Mg": 0.0}, "lowest_empty_state_shares": {"O": 0.43, "Si": 0.01, "Hf": 0.55, "Al": 0.0, "Mg": 0.0}, "threshold_shift_V": 0.288, "largest_force_left_eV_per_angstrom": 0.098, "dopants": {"Al": {"effective_coordination_number": 3.91, "oxygen_bond_angstrom": 1.78, "share_of_its_oxygens_on_Si": 0.38, "share_of_its_oxygens_on_Hf": 0.62}, "Mg": {"effective_coordination_number": 5.01, "oxygen_bond_angstrom": 2.024, "share_of_its_oxygens_on_Si": 0.36, "share_of_its_oxygens_on_Hf": 1.0}}, "Si_O_Si_bridges": 40, "oxygens_on_one_Si": 16, "O_O_bonds": 0}, "HSE06_on_that_structure": {"vacuum_step_hafnia_less_silica_eV": -1.819, "slab_gap_eV": 5.354}, "structure_from_the_learned_potentials": {"cell_angstrom": [10.5, 10.5, 27.0], "elements": "O Si Si Si O O O Si O O O O O O O Si O O Si Si O O Si O O Si O O Si O Si O Si O Si O O O Si O O O O O Si Si O O O Si O O O O Si O O Si O O O O O Si O Si O Si Si Si O O O O Hf O O O Hf Hf O Hf O Hf Hf O O Hf O O O O Hf O O O O Hf Hf O O O Hf O O Hf O O O O Hf O Hf Hf O O Hf Hf Hf O O O O O O O O O Hf O O Hf Hf Hf Hf O O O O Hf O O O O O O Al Al O O Mg Mg O", "tags": "000101011001010100111011011100010111100000010000100101010111101011000101121212111112222212121112122222221121222112121211212212111121221211222111111111111", "positions_angstrom": [[7.743, 0.365, 5.476], [9.655, 6.299, 8.095], [7.18, 1.645, 6.351], [8.343, 6.141, 10.853], [1.966, 5.513, 5.678], [2.634, 3.992, 9.571], [10.245, 7.582, 7.31], [2.787, 9.88, 10.17], [9.405, 0.84, 10.434], [6.762, 8.245, 5.282], [7.498, 1.3, 7.929], [0.669, 2.604, 10.621], [8.402, 5.485, 7.444], [5.893, 8.729, 12.265], [0.429, 5.288, 8.017], [8.028, 0.498, 11.236], [3.124, 0.401, 6.703], [3.268, 7.054, 7.44], [0.505, 6.569, 15.058], [1.986, 3.485, 10.941], [6.894, 5.536, 10.629], [9.973, 4.476, 5.725], [5.309, 5.176, 10.786], [3.858, 8.486, 13.901], [5.882, 6.712, 7.269], [10.43, 4.631, 12.592], [8.214, 7.476, 11.711], [7.095, 10.294, 10.077], [1.796, 0.036, 7.572], [5.55, 1.588, 6.152], [4.544, 6.226, 8.027], [1.384, 0.012, 10.778], [3.195, 3.532, 8.119], [9.169, 6.656, 9.561], [7.951, 3.535, 17.129], [7.107, 1.703, 11.912], [10.085, 3.215, 13.327], [1.057, 1.199, 8.467], [6.973, 10.341, 8.478], [4.412, 6.795, 5.142], [4.245, 4.676, 7.645], [9.366, 8.758, 5.29], [4.045, 2.17, 8.228], [5.272, 3.576, 10.445], [7.913, 9.271, 5.871], [8.308, 4.665, 6.047], [7.144, 5.593, 5.243], [2.264, 9.379, 8.618], [3.058, 2.581, 11.742], [2.872, 6.86, 5.863], [5.365, 10.351, 8.12], [4.661, 6.194, 9.648], [7.734, 9.245, 7.52], [3.379, 8.832, 11.274], [6.051, 6.814, 5.657], [3.928, 0.538, 10.15], [7.751, 3.126, 6.021], [7.444, 8.508, 12.671], [1.433, 7.838, 14.961], [4.39, 0.35, 12.781], [10.353, 5.835, 13.753], [1.903, 3.441, 7.107], [9.279, 5.021, 11.56], [0.908, 4.65, 6.584], [1.39, 4.668, 11.896], [4.357, 9.212, 12.572], [0.64, 10.018, 6.601], [0.274, 8.526, 6.11], [4.538, 0.976, 7.27], [0.468, 1.125, 10.027], [1.712, 7.989, 5.472], [8.258, 9.918, 12.42], [0.698, 7.651, 18.131], [2.314, 5.877, 20.036], [1.91, 0.661, 16.3], [10.287, 2.382, 19.83], [1.303, 5.529, 16.038], [2.315, 9.378, 20.039], [5.07, 2.451, 17.647], [5.159, 5.904, 17.309], [9.08, 4.413, 17.876], [0.037, 5.738, 17.756], [8.47, 2.004, 17.38], [3.781, 9.376, 21.437], [6.445, 0.634, 20.335], [7.56, 2.385, 20.037], [5.033, 5.883, 19.852], [6.445, 7.632, 20.335], [0.712, 2.566, 16.095], [5.076, 0.63, 21.809], [1.649, 0.897, 14.281], [7.891, 4.134, 21.853], [10.246, 9.416, 17.696], [6.552, 3.921, 17.979], [9.647, 6.688, 16.001], [7.558, 9.383, 20.04], [4.301, 5.07, 15.414], [3.781, 2.376, 21.437], [9.038, 2.382, 21.417], [10.33, 7.632, 21.784], [7.889, 0.635, 21.852], [10.286, 5.881, 19.83], [3.78, 5.877, 21.434], [5.032, 9.382, 19.854], [3.975, 7.412, 16.736], [4.998, 9.142, 17.596], [2.633, 7.626, 21.853], [6.158, 2.186, 15.923], [2.633, 4.127, 21.852], [5.076, 7.628, 21.81], [1.201, 0.627, 20.318], [7.177, 4.715, 13.475], [2.623, 3.986, 16.209], [1.201, 4.127, 20.315], [5.935, 0.614, 18.126], [2.632, 0.626, 21.858], [4.938, 1.825, 11.281], [9.038, 5.881, 21.417], [10.303, 1.683, 14.561], [0.941, 0.597, 18.171], [10.331, 4.128, 21.786], [1.205, 4.156, 18.179], [10.328, 0.632, 21.785], [5.076, 4.13, 21.811], [6.05, 7.599, 18.251], [5.034, 2.384, 19.854], [8.15, 3.872, 15.555], [5.108, 2.854, 13.381], [7.389, 0.437, 16.364], [8.38, 9.606, 17.465], [2.315, 2.376, 20.039], [7.942, 6.011, 14.773], [1.2, 7.628, 20.315], [9.036, 9.381, 21.417], [7.026, 2.818, 13.978], [7.56, 5.882, 20.038], [3.355, 2.031, 16.653], [2.727, 3.599, 14.254], [7.891, 7.631, 21.852], [6.445, 4.132, 20.336], [10.286, 9.382, 19.83], [3.144, 9.656, 16.532], [0.014, 10.391, 15.932], [6.741, 6.051, 16.221], [8.3, 1.209, 14.633], [7.651, 7.87, 14.133], [4.241, 4.458, 13.697], [3.097, 8.218, 15.392], [4.584, 5.373, 12.234], [4.0, 4.229, 17.76], [10.369, 2.534, 17.907], [3.196, 1.795, 13.534], [5.974, 9.62, 16.01]]}, "structure_after_r2SCAN": {"cell_angstrom": [10.5, 10.5, 27.0], "elements": "O Si Si Si O O O Si O O O O O O O Si O O Si Si O O Si O O Si O O Si O Si O Si O Si O O O Si O O O O O Si Si O O O Si O O O O Si O O Si O O O O O Si O Si O Si Si Si O O O O Hf O O O Hf Hf O Hf O Hf Hf O O Hf O O O O Hf O O O O Hf Hf O O O Hf O O Hf O O O O Hf O Hf Hf O O Hf Hf Hf O O O O O O O O O Hf O O Hf Hf Hf Hf O O O O Hf O O O O O O Al Al O O Mg Mg O", "tags": "000101011001010100111011011100010111100000010000100101010111101011000101121212111112222212121112122222221121222112121211212212111121221211222111111111111", "positions_angstrom": [[7.743, 0.365, 5.476], [9.655, 6.299, 8.095], [7.18, 1.645, 6.351], [8.387, 6.112, 10.825], [1.966, 5.513, 5.678], [2.642, 3.988, 9.567], [10.245, 7.582, 7.31], [2.811, 9.869, 10.152], [9.439, 0.814, 10.388], [6.762, 8.245, 5.282], [7.498, 1.3, 7.929], [0.729, 2.551, 10.659], [8.402, 5.485, 7.444], [5.977, 8.659, 12.152], [0.429, 5.288, 8.017], [8.078, 0.485, 11.204], [3.124, 0.401, 6.703], [3.268, 7.054, 7.44], [0.562, 6.553, 14.908], [2.041, 3.45, 10.942], [6.922, 5.577, 10.552], [9.973, 4.476, 5.725], [5.35, 5.19, 10.741], [3.974, 8.47, 13.821], [5.882, 6.712, 7.269], [10.447, 4.591, 12.499], [8.322, 7.346, 11.837], [7.088, 10.316, 10.074], [1.796, 0.036, 7.572], [5.55, 1.588, 6.152], [4.544, 6.226, 8.027], [1.405, -0.026, 10.778], [3.195, 3.532, 8.119], [9.172, 6.716, 9.547], [8.04, 3.545, 16.988], [7.21, 1.716, 11.87], [10.08, 3.191, 13.242], [1.057, 1.199, 8.467], [6.973, 10.341, 8.478], [4.412, 6.795, 5.142], [4.245, 4.676, 7.645], [9.366, 8.758, 5.29], [4.045, 2.17, 8.228], [5.327, 3.591, 10.386], [7.913, 9.271, 5.871], [8.308, 4.665, 6.047], [7.144, 5.593, 5.243], [2.264, 9.379, 8.618], [3.148, 2.565, 11.707], [2.872, 6.86, 5.863], [5.365, 10.351, 8.12], [4.662, 6.21, 9.639], [7.734, 9.245, 7.52], [3.45, 8.816, 11.218], [6.051, 6.814, 5.657], [3.924, 0.547, 10.112], [7.751, 3.126, 6.021], [7.505, 8.479, 12.651], [1.521, 7.798, 14.794], [4.532, 0.324, 12.691], [10.349, 5.824, 13.627], [1.903, 3.441, 7.107], [9.336, 4.93, 11.405], [0.908, 4.65, 6.584], [1.44, 4.637, 11.884], [4.46, 9.186, 12.486], [0.64, 10.018, 6.601], [0.274, 8.526, 6.11], [4.538, 0.976, 7.27], [0.506, 1.094, 10.026], [1.712, 7.989, 5.472], [8.325, 9.871, 12.349], [0.804, 7.64, 17.981], [2.405, 5.873, 19.876], [2.005, 0.646, 16.167], [10.378, 2.378, 19.67], [1.348, 5.484, 15.859], [2.406, 9.374, 19.879], [5.164, 2.445, 17.494], [5.238, 5.892, 17.192], [9.169, 4.412, 17.747], [0.119, 5.733, 17.597], [8.548, 2.011, 17.238], [3.872, 9.372, 21.276], [6.536, 0.629, 20.174], [7.651, 2.38, 19.877], [5.124, 5.878, 19.692], [6.536, 7.627, 20.175], [0.792, 2.528, 15.955], [5.167, 0.626, 21.649], [1.772, 0.864, 14.16], [7.982, 4.129, 21.693], [10.333, 9.396, 17.533], [6.643, 3.916, 17.843], [9.727, 6.709, 15.877], [7.649, 9.379, 19.88], [4.376, 5.06, 15.326], [3.872, 2.372, 21.276], [9.128, 2.377, 21.257], [10.421, 7.628, 21.624], [7.98, 0.63, 21.692], [10.377, 5.876, 19.669], [3.871, 5.872, 21.274], [5.123, 9.378, 19.693], [4.041, 7.393, 16.627], [5.076, 9.138, 17.447], [2.724, 7.622, 21.693], [6.26, 2.201, 15.788], [2.724, 4.122, 21.692], [5.167, 7.624, 21.65], [1.292, 0.622, 20.157], [7.243, 4.748, 13.356], [2.696, 3.972, 16.111], [1.292, 4.122, 20.155], [6.032, 0.608, 17.982], [2.723, 0.622, 21.697], [5.005, 1.824, 11.191], [9.128, 5.876, 21.257], [10.406, 1.624, 14.426], [1.022, 0.583, 18.016], [10.422, 4.124, 21.625], [1.299, 4.15, 18.015], [10.419, 0.627, 21.625], [5.167, 4.126, 21.651], [6.138, 7.605, 18.095], [5.124, 2.379, 19.694], [8.253, 3.896, 15.424], [5.21, 2.854, 13.293], [7.475, 0.432, 16.223], [8.474, 9.621, 17.337], [2.406, 2.371, 19.879], [8.006, 6.044, 14.656], [1.291, 7.623, 20.155], [9.128, 9.377, 21.257], [7.149, 2.84, 13.851], [7.651, 5.878, 19.878], [3.455, 2.006, 16.502], [2.821, 3.568, 14.17], [7.982, 7.627, 21.691], [6.536, 4.128, 20.175], [10.377, 9.377, 19.67], [3.219, 9.632, 16.405], [0.102, 10.368, 15.775], [6.826, 6.014, 16.115], [8.397, 1.204, 14.517], [7.66, 7.946, 14.158], [4.325, 4.437, 13.625], [3.17, 8.186, 15.279], [4.635, 5.378, 12.187], [4.083, 4.204, 17.652], [10.44, 2.527, 17.752], [3.357, 1.766, 13.498], [6.038, 9.642, 15.867]]}, "run_times": ["melt and quench of 2 cells with the learned potential PET-MAD, 64 runs (153 atoms): 1,910 to 5,342 s each on 4 vCPUs (AMD EPYC, Intel Xeon).", "r²SCAN relaxation, 128 runs (153 atoms): 105 to 599 s each on 16 vCPUs (AMD EPYC, Intel Xeon).", "HSE06 single point, 3 runs (153 atoms): 315 to 392 s each on 16 vCPUs (AMD EPYC)."]}